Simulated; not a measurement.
{"formula": "YHf2ZrN4", "space_group": "Imma", "property": "band gap", "method": {"name": "HSE06, without phonons or spin–orbit coupling", "program": "dft", "known_error": "In our tests HSE06 closed several narrow gaps, of up to 0.3 eV, and an optical one of 0.75 eV. A zero can also be false where the real crystal has a lower symmetry."}, "notes": ["The calculation keeps the crystal's symmetry, so it could miss a gap that needs orbitals or charges to order, or atoms to pair."], "values": {"band_gap_eV": 0.0}, "structure": {"cell": {"a": 6.525, "b": 6.55, "c": 9.237}, "sites": [["Y", "4c", 0.25, 0.25, 0.25], ["Hf", "4a", 0, 0, 0], ["Hf", "4d", 0.25, 0.25, 0.75], ["Zr", "4b", 0, 0, 0.5], ["N", "8h", 0, 0.0158, 0.7538], ["N", "8i", 0.2423, 0.25, 0.9924]], "relaxed_in": "r²SCAN", "starting_structure": "a calculated one from the Alexandria database"}, "ground_state": {"method": "r²SCAN", "program": "dft", "energy_above_hull_meV_per_atom": 41, "band_gap_eV": 0.0, "band_gap_with_spin_orbit_eV": 0.0, "magnetic_order": "none"}, "run_times": {"this_property": ["HSE06 single point with band energies (16 atoms, 4×4×4 k-mesh, bands at 5 k-points): 54 s on 16 vCPUs (Intel Xeon)."]}}